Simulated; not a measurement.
{"formula": "MgTe", "space_group": "F-43m", "property": "piezoelectric response", "method": {"name": "r²SCAN+rVV10, from the Berry phases and stresses of strained cells, the Born charges and the vibrations at Γ, at 0 K, with the response to a field in r²SCAN", "program": "dft", "known_error": "In our tests of r²SCAN on three crystals like wurtzite, d₃₃ was 2 to 20% from the measured one, and a soft crystal's coefficients, or those whose electrons' and atoms' parts largely cancel, can be much further off."}, "notes": ["The coefficients are the independent ones of one domain, in Voigt's notation, with x along a and y in the plane of a and b. e is for a held strain, and d for a free crystal.", "The values leave out spin–orbit coupling.", "The remaining notes are on the crystal's structure and ground state.", "The gap in r²SCAN+rVV10 is typically 20 to 30% too narrow, by our tests.", "With spin–orbit coupling a gap in r²SCAN+rVV10 is usually too narrow, so it needn't be nearer the real one than the gap without."], "caution": "Some of these results are doubtful; see the notes after them.", "values": {"largest_longitudinal_e_C_per_m2": 0.17, "largest_longitudinal_d_pC_per_N": 4.5, "largest_shear_d_pC_per_N": 7.8, "size_of_hydrostatic_d_pC_per_N": 0.0, "largest_longitudinal_g_mV_m_per_N": 69.3, "largest_thickness_coupling_k2_percent": 0.7, "largest_shear_thickness_coupling_k2_percent": 1.8, "largest_clamped_film_e31f_C_per_m2": 0.15, "largest_harvesting_figure_GPa": 0.4, "e_C_per_m2": {"e14": 0.15}, "d_pC_per_N": {"d14": 7.8}, "elastic_constants_GPa": {"C11": 49.0, "C12": 33.5, "C44": 18.9}}, "structure": {"cell": {"a": 6.441}, "sites": [["Mg", "4a", 0, 0, 0], ["Te", "4c", 0.25, 0.25, 0.25]], "relaxed_in": "r²SCAN+rVV10", "starting_structure": "a calculated one from the Open Quantum Materials Database"}, "ground_state": {"method": "r²SCAN+rVV10", "program": "dft", "energy_above_hull_meV_per_atom": 0, "magnetic_order": "none"}, "notes_on_the_results": {"notes": ["The longitudinal e is largest in size along [111], at +0.17 C/m². Of that, −0.49 comes from the electrons with the atoms held, and +0.66 from the atoms' shifts, which follow the vibration at 242 cm⁻¹ (84% Mg and 16% Te, by kinetic energy).", "A plate's most nearly longitudinal thickness vibration has a coupling k² of up to 0.7%, with the plate's normal along [111]. Along it, the static permittivity with the cell held is 7.2, and the stiffness against stretching is 64 GPa. A shear thickness vibration's k² is up to 1.8%, with the normal along [110].", "In a film that its substrate holds in the plane, the transverse coefficient e₃₁,f, which is the charge on its faces for a stretch in the plane, is up to 0.15 C/m² in size, with the film's normal along [111]. The harvesting figure e₃₁,f²/ε is up to 0.4 GPa, with the normal along [111], where the film's relative permittivity is 7.2.", "In size, the largest longitudinal d is 4.5 pC/N, along [111]. The largest voltage coefficient g of a plate with electrodes on its faces, which is d over the free crystal's permittivity, both along its normal, is 69.3 mV m/N, along [111]. The largest shear coefficient of any cut is 7.8 pC/N in size, with the field along [001], and the shear in the plane normal to the field. The crystal isn't polar, so an equal pressure on all sides gives no polarisation.", "The electrons' and the atoms' parts largely cancel, so e and the figures that follow from it are rough."]}, "run_times": {"this_property": ["r²SCAN+rVV10 finite-difference Γ-point phonons with their ground state (2 atoms, 5×5×5 k-mesh): 18 s on 4 vCPUs (AMD EPYC).", "r²SCAN DFPT permittivity and Born charges with their ground state (2 atoms, 5×5×5 k-mesh, 6×6×6 k-mesh for the field's response in a reduced basis): 33 s on 4 vCPUs (Intel Xeon).", "r²SCAN+rVV10 single point with Berry-phase polarisation, 3 runs (2 atoms, 6×6×6 k-mesh): 5 to 11 s each on 4 vCPUs (AMD EPYC), summing to 26 s.", "Together these used 5.1 vCPU-minutes."]}}